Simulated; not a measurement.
{"formula": "NbFe2", "space_group": "P6_3/mmc", "property": "magnetic moments under pressure", "method": {"name": "r²SCAN, from cells of slightly less and more volume with the shape and atoms relaxed, at 0 K", "program": "dft", "known_error": "In our tests of r²SCAN on three strongly magnetic metals, the net moment's fall with pressure was within 12% of the measured one in two of them, but three times too small in YFe₂, and in 29 crystals whose d ln m/d ln V was 1 or more, another meta-GGA found no magnetic order in half, and typically differed by a factor of two in the rest."}, "notes": ["The remaining notes are on the crystal's structure and ground state.", "r²SCAN puts the magnetic metals Cr, Fe and Co too low in energy beside many of their compounds, so one that has been made can seem unstable, most of all where that element is among its competing phases.", "r²SCAN can give a metal moments that are too large, or that the real one lacks, and can choose the wrong order."], "values": {"log_moment_slope_with_log_volume": 1.29, "hydrostatic_bulk_modulus_GPa": 172}, "structure": {"cell": {"a": 4.889, "c": 7.955}, "sites": [["Nb", "4f", "1/3", "2/3", 0.0569], ["Fe", "2a", 0, 0, 0], ["Fe", "6h", 0.8311, 0.6622, 0.25]], "relaxed_in": "r²SCAN", "starting_structure": "a calculated one from the Materials Project"}, "ground_state": {"method": "r²SCAN", "program": "dft", "energy_above_hull_meV_per_atom": 3, "magnetic_order": "ferromagnetic"}, "notes_on_the_results": {"notes": ["With 2% less and more volume (steps of 0.02 in ln V), and the shape and atoms relaxed, in the same magnetic order, the pressure changes by +3.57 and −3.31 GPa, which is a bulk modulus of 172 GPa. Each 1% of volume changes a by 0.34% and c by 0.33%.", "The integral of the spin density's size, which is 1.96 μB per atom, changes by −2.64% when squeezed and by +2.53% when stretched, so d ln m/d ln V is 1.29. The net moment changes by −0.080 and +0.072 μB per formula unit."]}, "run_times": {"this_property": ["r²SCAN relaxation in a fixed cell, 5 runs (12 atoms, 700 k-points, spin-polarised): from 13 s (2 steps) to 24 s (3 steps) on 16 vCPUs, summing to 1.7 min."]}}